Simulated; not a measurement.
{"formula": "Ge2As2Te5", "space_group": "P-3m1", "property": "Seebeck coefficient against doping and temperature", "of": {"carriers": "electrons"}, "method": {"name": "Boltzmann equation at a constant relaxation time, on r²SCAN's bands with spin–orbit coupling and without rVV10", "program": "The DFT code and BoltzTraP2 26.3.1", "known_error": "In our tests on 18 doped crystals with gaps under 1 eV in r²SCAN, it missed 76 measured coefficients by 24 μV/K in the median, and nine in ten by under 100. Our checks add no k-points between the lines that a note describes, so a value can occasionally be off by several times what they show, above all where many bands cross near an edge, as in a supercell."}, "notes": ["Each mass is that of one parabolic band with as many electrons and the same conductivity or Seebeck coefficient. Those are of the electrons alone, and count the undoped crystal's own among them.", "The values without an axis are for grains of all orientations side by side.", "While one sign of carrier conducts, the coefficient depends on how the relaxation time changes with energy, and not on its length. The second set of values has scattering in proportion to the density of states, which in doped crystals missed measurements by more, nearly always falling short, and sometimes had the wrong sign.", "Doping only moves the Fermi level in the static crystal's bands, which is crude at 10²¹ per cm³. Phonon drag and polarons are left out, and whether the crystal can be so doped or so heated isn't calculated.", "The remaining notes are on the crystal's structure and ground state.", "The ground state's two gaps alone don't show whether spin–orbit coupling has inverted the bands.", "With spin–orbit coupling a gap in r²SCAN+rVV10 is usually too narrow, unless the bands are inverted, so it needn't be nearer the real one than the gap without."], "caution": "Some of these results are doubtful; see the notes after them.", "values": {"net_doping_per_cm3": [1e+18, 1e+19, 1e+20, 1e+21], "seebeck_coefficient_microvolt_per_K": {"300 K": [-329, -246, -106, -64], "600 K": [8, -128, -206, -113], "900 K": [-17, -45, -201, -147]}, "seebeck_coefficient_with_scattering_by_density_of_states_microvolt_per_K": {"300 K": [-221, -91, -43, -9], "600 K": [-69, -110, -87, -23], "900 K": [-42, -52, -96, -44]}, "seebeck_coefficient_by_axis_microvolt_per_K": {"a": {"300 K": [-349, -245, -103, -59], "600 K": [-36, -159, -199, -102], "900 K": [-41, -67, -201, -135]}, "c": {"300 K": [-134, -255, -131, -90], "600 K": [192, 43, -262, -155], "900 K": [74, 44, -202, -193]}}, "conductivity_over_relaxation_time_1e18_per_ohm_m_s": {"300 K": [0.19, 1.5, 11, 97], "600 K": [2.2, 2.4, 11, 90], "900 K": [8.1, 8.2, 12, 83]}, "conductivity_over_relaxation_time_by_axis_1e18_per_ohm_m_s": {"a": {"300 K": [0.26, 2.1, 16, 120], "600 K": [2.6, 3.1, 14, 110], "900 K": [9.6, 9.8, 15, 98]}, "c": {"300 K": [0.053, 0.35, 2.9, 51], "600 K": [1.2, 1.1, 3.6, 52], "900 K": [5.1, 5.0, 6.1, 52]}}, "undoped_seebeck_coefficient_microvolt_per_K": {"300 K": 46, "600 K": 25, "900 K": -14}, "undoped_seebeck_coefficient_with_scattering_by_density_of_states_microvolt_per_K": {"300 K": -158, "600 K": -62, "900 K": -40}, "undoped_seebeck_coefficient_by_axis_microvolt_per_K": {"a": {"300 K": -37, "600 K": -19, "900 K": -38}, "c": {"300 K": 369, "600 K": 206, "900 K": 77}}, "undoped_conductivity_over_relaxation_time_1e18_per_ohm_m_s": {"300 K": 0.1, "600 K": 2.1, "900 K": 8.1}, "undoped_conductivity_over_relaxation_time_by_axis_1e18_per_ohm_m_s": {"a": {"300 K": 0.12, "600 K": 2.6, "900 K": 9.6}, "c": {"300 K": 0.063, "600 K": 1.3, "900 K": 5.1}}, "undoped_carriers_of_each_sign_per_cm3": {"300 K": 3.1e+17, "600 K": 9.2e+18, "900 K": 4.3e+19}, "fermi_level_above_the_conduction_band_bottom_eV": {"300 K": [-0.03, 0.03, 0.12, 0.33], "600 K": [-0.05, -0.03, 0.09, 0.3], "900 K": [-0.05, -0.04, 0.04, 0.27]}, "conductivity_mass_in_electron_masses": {"300 K": [0.17, 0.19, 0.25, 0.29], "600 K": [0.24, 0.25, 0.27, 0.31], "900 K": [0.29, 0.29, 0.3, 0.34]}, "seebeck_mass_in_electron_masses": {"300 K": [0.57, 0.66, 0.83, 2.2], "600 K": [0.97, 0.98, 1.2, 2.1], "900 K": [1.4, 1.4, 1.5, 2.0]}, "highest_power_factor_over_relaxation_time_1e10_W_per_m_K2_s": {"300 K": 40, "600 K": 110, "900 K": 180}, "doping_at_that_power_factor_per_cm3": {"300 K": 1e+21, "600 K": 1e+21, "900 K": 1e+21}, "seebeck_coefficient_at_that_power_factor_microvolt_per_K": {"300 K": -64, "600 K": -113, "900 K": -147}, "with_a_coefficient_of_at_least_100_microvolt_per_K": {"highest_power_factor_over_relaxation_time_1e10_W_per_m_K2_s": {"300 K": 13}, "doping_at_that_power_factor_per_cm3": {"300 K": 5e+19}, "seebeck_coefficient_at_that_power_factor_microvolt_per_K": {"300 K": -138}}, "gap_of_these_bands_eV": 0.16}, "structure": {"cell": {"a": 4.117, "c": 16.741}, "sites": [["Ge", "2d", "1/3", "2/3", 0.1053], ["As", "2c", 0, 0, 0.3181], ["Te", "1a", 0, 0, 0], ["Te", "2d", "1/3", "2/3", 0.4101], ["Te", "2d", "1/3", "2/3", 0.7925]], "relaxed_in": "r²SCAN+rVV10", "starting_structure": "a calculated one from the Materials Project"}, "ground_state": {"method": "r²SCAN+rVV10", "program": "dft", "energy_above_hull_meV_per_atom": 30, "magnetic_order": "none"}, "notes_on_the_results": {"notes": ["The undoped crystal's own electrons and holes change the coefficient by 10 μV/K or more up to 10¹⁸ per cm³ at 300 K, up to 10¹⁹ at 600 K and up to 10²⁰ at 900 K, and the second set's often at heavier doping and lower temperature too. Those values, of which some even have their sign reversed, hang on the gap, and on giving electrons and holes the same relaxation time. r²SCAN usually makes a gap too narrow. HSE06 gives these bands a gap of 0.37 eV.", "The bands have a gap of 0.16 eV, against a gap of 0.28 eV without spin–orbit coupling.", "The sums count the calculated bands' states within 1.2 eV of the band edges, with BoltzTraP2's limit on the Fermi function's argument (fd._FD_XMAX) set to 60. For the second set, our script finds the mean squared velocity at each energy in bins of 0.005 meV, on up to eight randomly shifted k-meshes.", "BoltzTraP2 interpolated the bands from 4,611 k-points that symmetry leaves distinct, and misses further points near the edges by about 1 meV. The crystal's lattice planes lie up to 16.7 Å apart, so each k-point near a band edge was put on a line of 16 across the zone, at right angles to those planes. As a check, the sums were repeated with lines of half as many, and with a Fourier series that is smoother from one line to the next, and on a coarser mesh of the interpolated bands, each time with other random shifts. That changes the given tables of Seebeck coefficients and conductivities by 2% or less, with a coefficient's size taken as at least 86 μV/K and at most 500.", "The undoped values hang on the gap, and the coefficient above all on the assumption that electrons and holes have the same relaxation time. At 300 and 600 K the two sets disagree even in its sign, so the bands alone don't settle it.", "The highest power factor is sought among the dopings of 10¹⁷ to 10²¹ per cm³ that give the coefficient the carriers' own sign, and leave the Fermi level within 0.5 eV of the gap. At 300, 600 and 900 K it is still rising at one of those limits. At 300 K its coefficient is under 100 μV/K in size, so the carriers' own conduction of heat would leave a poor thermoelectric.", "The remaining notes are on the crystal's structure and ground state.", "In r²SCAN+rVV10, a gap as narrow as this crystal's is often half the real one, or less."]}, "run_times": {"this_property": ["r²SCAN single point, 2 runs (9 atoms): 9 s (225 k-points) and 11 s (72 k-points) on 4 vCPUs (AMD EPYC).", "r²SCAN single point with band energies, 2 runs (9 atoms, 144 k-points): 7 s (bands at 96 k-points) and 14 s (bands at 101 k-points) on 16 vCPUs.", "r²SCAN single point with band energies, 2 runs (9 atoms, 144 k-points, bands at 36 k-points): 12 to 14 s each on 4 vCPUs (AMD EPYC).", "r²SCAN+SOC single point with band energies, 21 runs (9 atoms, 98 k-points): from 49 s (bands at 27 k-points) to 10 min (bands at 236 k-points) on 16 vCPUs, summing to 2.6 h.", "BoltzTraP2, band interpolation and Boltzmann transport, 2 runs (9 atoms, 11 bands, 4,611 irreducible k-points): 4.1 to 5.0 min each on 16 vCPUs (AMD EPYC).", "BoltzTraP2, band interpolation and Boltzmann transport, 2 runs (9 atoms, 11 bands): 2.0 min (2,319 irreducible k-points) and 3.9 min (4,611 irreducible k-points) on 4 vCPUs.", "Together these used 45 vCPU-hours."]}}